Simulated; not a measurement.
{"material": "amorphous As₁₉Ge₉S₇₂", "family": "infrared chalcogenide glasses", "design": {"base": "S", "second": "As", "second_percent": 19, "third": "Ge", "third_percent": 9, "fourth": null, "fourth_percent": 0}, "nominal_atomic_percent": {"As": 19.0, "Ge": 9.0, "S": 72.0}, "method": "One cell of this glass, which learned potentials quenched from the melt and DFT then relaxed. One cell's values scatter about the glass's. The melts were cooled under a load, which was chosen to bring six trial glasses near their measured densities. So fast a quench leaves more disorder than a real glass has, and the composition may really crystallise or unmix. VASP then calculated the cells in r²SCAN+rVV10 at one k-point, without spin. A cell counts as relaxed if no force is over 0.15 eV/Å. A learned potential proposes how the ions follow a strain or a field, and directions in which it slides are pinned. That can leave one cell's modulus a fifth too high. The moduli are Voigt's averages, an upper bound. Neighbours are counted within 0.4 Å of the sum of their covalent radii but not across four-membered rings, and their means are over the atoms. The mean bond length averages each kind of bond's median. The formation energy is from the elements' crystals and molecules, whose runs had their own cutoff and k-meshes, with no correction. The electrons' responses are plain r²SCAN's. The spectrum is of independent electrons on a finer mesh, with the empty bands raised by HSE06's shift. Tauc's line is fitted where α is 100,000 to 400,000 per cm. The index is at 1550 nm, from that spectrum alone. The index leaves out the defects' absorption, below the Tauc gap or under 0.25 eV in r²SCAN. A nearly gapless cell's index can be a fifth from the others'.", "check_against_measurements": {"summary": "Against measurements on chalcogenide films and glasses, this method's mean error, and its root-mean-square error in a change, were: density 3% low and 4% (32 cases, and 1 with no value); Young's modulus 14% low and 20% (32 cases); index 7% high and 11% (18 cases); dielectric constant κ 4% high and 24% (8 cases, and 2 with no value); Tauc gap 22% low and 29% (27 cases). Over amorphous materials of all sorts, they were 1% high and 2% for 50 bond lengths, and 1% high and 13% for 53 coordination numbers. Between like materials the Tauc gap did no better than predicting no change. There were too few cases to judge dielectric constant κ. No formation energy or thermal conductivity was compared.", "properties": {"density": {"bar": "met", "least_change_taken_as_resolved": "10%"}, "Young's modulus": {"bar": "missed, with an error in a change of 20%, against a bar of 13% and 44% for predicting no change", "least_change_taken_as_resolved": "22%"}, "refractive index": {"bar": "missed, with an error in a change of 11%, against a bar of 3.5% and 22% for predicting no change", "least_change_taken_as_resolved": "13%"}, "mean bond length": {"bar": "missed, with an error in a change of 2.7% among films, against a bar of 2% and 22% for predicting no change", "least_change_taken_as_resolved": "4%"}, "mean coordination number": {"bar": "missed, with an error in a change of 13% (15% among films), against a bar of 10% and 69% for predicting no change", "least_change_taken_as_resolved": "17%"}}, "failed": {"Tauc gap, between like materials": "an error in a change of 29%, against a bar of 9% and 24% for predicting no change"}}, "atoms_in_the_cell": {"As": 18, "Ge": 9, "S": 70}, "density_g_per_cm3": 2.721, "mean_coordination": 2.371, "mean_bond_length_angstrom": 2.221, "formation_energy_ev_per_atom": -0.087, "static_dielectric_constant": 6.455, "refractive_index": 2.224, "tauc_gap_ev": 2.36, "electronic_dielectric_constant": 4.905, "hse06_gap_between_levels_at_gamma_ev": 2.582, "failures": ["It gave no elastic constants. They came out unstable, which this method's noise can cause."], "structure_from_the_learned_potential": {"cubic_cell_side_angstrom": 13.711, "positions_angstrom": {"As": [[2.991, 11.967, 13.152], [2.919, 12.399, 4.802], [11.487, 12.945, 4.644], [6.014, 0.51, 7.547], [10.738, 11.565, 11.26], [3.535, 1.645, 5.988], [5.055, 0.979, 10.99], [8.038, 11.308, 7.523], [6.189, 4.396, 3.927], [3.333, 5.632, 10.038], [5.82, 10.132, 0.32], [8.669, 8.356, 0.138], [8.93, 0.166, 12.486], [5.899, 9.515, 9.927], [12.61, 6.757, 13.65], [13.575, 9.001, 1.966], [4.037, 3.609, 12.488], [13.503, 4.98, 10.805]], "Ge": [[0.481, 11.571, 11.448], [12.726, 6.856, 8.027], [9.589, 2.185, 4.996], [10.006, 5.913, 8.21], [10.248, 2.079, 1.687], [9.657, 5.539, 0.913], [11.312, 10.099, 4.056], [3.331, 9.547, 4.118], [4.577, 6.923, 3.721]], "S": [[4.984, 5.485, 11.585], [9.716, 3.979, 9.342], [2.048, 4.597, 5.79], [9.04, 0.275, 2.293], [11.733, 1.213, 0.272], [6.921, 11.152, 12.3], [11.93, 1.902, 7.44], [10.105, 12.166, 13.386], [5.342, 8.979, 3.343], [5.147, 12.792, 4.266], [7.972, 1.122, 3.833], [5.913, 2.284, 12.615], [13.197, 0.306, 7.233], [7.018, 9.855, 6.063], [12.167, 11.745, 2.815], [4.41, 1.923, 2.574], [11.376, 6.012, 6.455], [0.279, 8.682, 7.573], [6.885, 5.01, 8.527], [4.801, 8.186, 8.384], [9.286, 9.872, 8.71], [7.922, 6.616, 7.728], [3.715, 9.82, 13.203], [5.655, 2.39, 6.299], [11.747, 5.453, 1.598], [3.341, 10.575, 6.084], [0.305, 5.139, 8.627], [6.452, 8.124, 13.242], [0.724, 2.153, 12.462], [13.706, 9.499, 10.76], [11.438, 11.115, 6.03], [5.345, 5.841, 5.477], [0.694, 3.966, 4.382], [13.643, 2.682, 10.64], [0.802, 11.54, 13.651], [13.154, 2.789, 0.166], [1.744, 3.771, 2.601], [2.347, 11.155, 2.967], [13.146, 10.036, 8.808], [5.265, 5.534, 2.154], [11.898, 8.88, 0.42], [9.45, 6.58, 12.65], [2.433, 7.508, 4.071], [4.941, 13.686, 2.426], [11.251, 2.677, 3.593], [8.762, 3.496, 0.77], [8.659, 4.031, 5.805], [0.774, 7.08, 1.164], [7.971, 4.688, 10.222], [8.475, 8.864, 5.077], [11.179, 7.285, 9.565], [12.433, 8.216, 3.821], [1.756, 5.699, 11.691], [6.186, 11.437, 8.775], [2.275, 1.858, 2.212], [13.548, 0.095, 5.229], [8.637, 7.145, 2.061], [9.296, 13.071, 10.391], [10.079, 1.113, 6.925], [8.08, 8.929, 10.114], [3.401, 2.538, 10.59], [6.783, 13.106, 12.876], [9.129, 10.088, 3.514], [8.39, 5.109, 4.081], [3.222, 7.892, 9.68], [6.653, 1.546, 9.455], [2.521, 12.278, 10.914], [3.742, 0.202, 7.74], [12.562, 12.91, 10.802], [2.298, 3.123, 7.191]]}}, "structure_relaxed_by_dft": {"cubic_cell_side_angstrom": 13.736, "positions_angstrom": {"As": [[3.136, 11.916, 13.136], [2.911, 12.442, 4.989], [11.508, 12.96, 4.637], [6.23, 0.575, 7.854], [10.873, 11.433, 11.07], [3.723, 1.668, 6.224], [5.097, 1.168, 11.241], [8.105, 11.342, 7.371], [6.07, 4.321, 3.89], [3.34, 5.758, 10.0], [6.009, 10.221, 0.116], [8.817, 8.337, 0.079], [9.195, 13.72, 12.453], [6.04, 9.536, 9.874], [12.796, 6.612, 0.083], [0.109, 8.882, 2.018], [3.906, 3.823, 12.567], [13.451, 5.006, 10.573]], "Ge": [[0.588, 11.505, 11.438], [12.723, 6.95, 7.856], [9.388, 2.186, 4.995], [9.994, 6.034, 8.156], [10.331, 2.047, 1.739], [9.756, 5.497, 0.873], [11.427, 10.114, 3.985], [3.363, 9.598, 4.214], [4.494, 6.921, 3.757]], "S": [[4.898, 5.667, 11.643], [9.751, 4.096, 9.309], [2.176, 4.465, 5.711], [9.071, 0.258, 2.277], [12.026, 1.161, 0.581], [6.278, 11.699, 12.103], [11.616, 1.902, 7.486], [10.188, 11.841, 13.226], [5.305, 8.947, 3.303], [5.069, 12.969, 4.318], [7.856, 1.161, 3.683], [5.745, 2.507, 12.935], [12.931, 0.348, 7.357], [7.101, 9.938, 5.824], [12.307, 11.81, 2.811], [3.888, 1.879, 2.594], [11.281, 6.142, 6.328], [0.348, 8.728, 7.501], [6.89, 5.121, 8.617], [4.939, 8.204, 8.351], [9.318, 9.766, 8.469], [7.893, 6.739, 7.767], [3.828, 9.76, 13.418], [5.869, 2.349, 6.451], [11.768, 5.473, 1.785], [3.476, 10.606, 6.195], [0.233, 5.153, 8.397], [6.689, 8.26, 12.951], [0.66, 2.312, 12.344], [0.004, 9.465, 10.697], [11.387, 11.1, 5.995], [5.285, 5.762, 5.478], [0.46, 3.682, 4.866], [13.655, 2.696, 10.472], [0.946, 11.476, 13.637], [13.079, 2.907, 0.005], [0.942, 3.232, 2.915], [2.286, 11.223, 3.156], [13.236, 10.075, 8.747], [5.028, 5.453, 2.184], [12.197, 8.778, 0.418], [9.765, 6.6, 12.647], [2.4, 7.58, 4.267], [4.704, 0.055, 2.458], [11.145, 2.708, 3.723], [8.967, 3.419, 0.61], [8.569, 4.12, 5.759], [0.913, 6.866, 1.39], [8.039, 4.815, 10.25], [8.544, 8.865, 4.905], [11.255, 7.385, 9.472], [12.588, 8.238, 3.861], [1.624, 5.809, 11.526], [6.272, 11.434, 8.643], [1.782, 1.405, 2.691], [13.488, 0.121, 5.398], [8.48, 7.006, 1.889], [9.344, 12.95, 10.326], [9.807, 1.044, 6.907], [8.275, 9.223, 10.152], [3.436, 2.634, 10.677], [7.006, 13.316, 13.092], [9.274, 10.019, 3.332], [8.266, 5.088, 3.99], [3.298, 8.018, 9.558], [6.8, 1.651, 9.767], [2.657, 12.122, 10.886], [3.955, 0.21, 7.97], [12.686, 12.871, 10.813], [2.612, 3.3, 7.333]]}}, "run_times": ["melt and quench on a learned NEP in LAMMPS, and an anneal on PET-MAD-S 1.6, 6 runs (97 to 103 atoms): 1,032 to 1,153 s each on 4 vCPUs (AMD EPYC).", "r²SCAN+rVV10 relaxation in VASP, 6 runs (97 to 103 atoms): 446 to 1,029 s each on 16 vCPUs (AMD EPYC, Intel Xeon).", "r²SCAN response to a field in VASP, with no result: 94 s on 16 vCPUs (AMD EPYC).", "r²SCAN+rVV10 elastic constants in VASP, 5 runs (97 to 103 atoms): 625 to 1,144 s each on 16 vCPUs (AMD EPYC).", "HSE06 levels in VASP, 4 runs (97 to 103 atoms): 158 to 1,031 s each on 16 vCPUs (AMD EPYC, Intel Xeon).", "r²SCAN optical spectrum in VASP, 4 runs (97 to 103 atoms): 455 to 755 s each on 16 vCPUs (AMD EPYC, Intel Xeon).", "r²SCAN response to a field in VASP, 3 runs (97 to 103 atoms): 1,241 to 2,717 s each on 16 vCPUs (AMD EPYC, Intel Xeon).", "r²SCAN+rVV10 force constants in VASP, 3 runs (97 to 103 atoms): 491 to 656 s each on 16 vCPUs (AMD EPYC).", "r²SCAN+rVV10 elastic constants in VASP, with no result: 893 s on 16 vCPUs (AMD EPYC)."]}